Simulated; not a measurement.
{"material": "amorphous Ga₂₆Ge₂₅Se₄₉", "nominal_atomic_percent": {"Ga": 26.0, "Ge": 25.0, "Se": 49.0}, "how_its_cells_were_made": "A learned potential (a NEP) cooled 6 melts of about 100 atoms (starting temperature 1200 K) at 0.7 K/ps, under 0.3 GPa, and another, PET-MAD, annealed them. VASP, in r²SCAN+rVV10 without spin, then relaxed each glass's atoms and volume at 0 K. The melts were cooled under a load, which was chosen to bring six trial glasses near their measured densities. So fast a quench leaves more disorder than a real glass has, and the composition may really crystallise or unmix.", "cell": "Number 6 of 6. One cell's values scatter about the glass's.", "atoms_in_the_cell": {"Ga": 26, "Ge": 25, "Se": 49}, "structure": {"method": "A learned potential's quench, last relaxed in r²SCAN+rVV10 by our DFT code.", "cubic_cell_side_angstrom": 13.653, "positions_angstrom": {"Ga": [[4.87, 8.31, 13.62], [7.88, 7.2, 8.9], [12.23, 7.11, 3.81], [0.01, 6.28, 7.34], [3.91, 5.5, 8.58], [11.78, 3.94, 1.71], [10.8, 0.27, 0.42], [7.13, 12.05, 0.61], [6.75, 4.19, 6.27], [4.59, 4.01, 2.42], [4.31, 0.69, 2.13], [12.04, 5.48, 11.44], [5.23, 12.59, 7.42], [8.46, 1.19, 7.36], [9.89, 3.2, 12.04], [8.77, 11.3, 5.74], [12.65, 12.29, 4.95], [0.84, 2.19, 6.51], [1.19, 9.51, 5.54], [1.25, 12.52, 0.26], [6.77, 2.42, 0.78], [10.93, 1.28, 4.3], [8.39, 7.81, 5.6], [9.87, 9.46, 2.25], [4.77, 2.22, 8.46], [0.11, 2.24, 12.66]], "Ge": [[5.38, 9.76, 11.68], [4.17, 10.85, 2.56], [10.24, 11.85, 8.03], [7.31, 2.58, 4.42], [1.65, 10.16, 13.36], [11.42, 10.36, 0.56], [13.14, 7.67, 11.34], [12.22, 2.71, 9.27], [2.8, 5.37, 12.3], [4.21, 7.61, 5.19], [0.37, 10.13, 7.83], [1.47, 11.13, 9.75], [12.44, 8.89, 9.33], [1.49, 5.53, 0.89], [5.3, 8.6, 7.4], [3.32, 2.1, 6.38], [11.17, 10.82, 10.12], [6.26, 4.94, 11.18], [7.99, 8.94, 12.52], [13.2, 8.89, 13.48], [9.95, 10.56, 12.27], [1.93, 7.42, 11.14], [6.73, 8.46, 1.85], [2.49, 13.19, 8.78], [2.85, 9.72, 11.26]], "Se": [[7.0, 13.37, 6.03], [4.63, 10.59, 8.51], [1.19, 1.49, 8.84], [8.97, 7.22, 11.02], [12.71, 12.2, 7.36], [5.1, 5.81, 13.28], [6.76, 0.31, 2.09], [2.53, 12.8, 2.47], [2.93, 5.59, 2.87], [4.47, 2.12, 4.15], [1.8, 0.58, 12.37], [10.69, 4.99, 13.46], [11.53, 1.34, 12.05], [0.02, 10.55, 3.76], [4.27, 2.48, 0.5], [8.55, 5.79, 6.97], [10.2, 2.0, 2.01], [3.97, 3.75, 10.22], [9.75, 2.61, 5.86], [3.55, 10.05, 4.93], [11.54, 7.17, 7.97], [0.24, 3.94, 10.94], [10.39, 12.61, 4.14], [13.22, 7.15, 1.52], [2.0, 7.05, 8.6], [13.38, 1.03, 4.57], [7.05, 4.24, 2.38], [10.36, 4.38, 9.97], [2.89, 8.97, 1.43], [4.78, 0.07, 9.59], [12.95, 3.98, 7.11], [0.72, 7.1, 5.16], [11.36, 4.87, 3.84], [7.74, 9.23, 7.5], [7.58, 2.52, 12.18], [9.73, 0.28, 9.1], [4.39, 4.9, 6.36], [8.86, 7.56, 1.03], [3.03, 13.17, 6.39], [12.52, 12.46, 1.26], [6.5, 7.37, 4.1], [7.7, 10.64, 2.56], [0.35, 3.11, 1.25], [5.46, 7.13, 9.53], [8.97, 12.77, 12.85], [10.42, 8.75, 4.55], [13.17, 11.97, 10.94], [5.08, 11.75, 13.16], [7.09, 2.92, 8.41]]}}, "density": {"method": "The volume that VASP's r²SCAN+rVV10 gave after the learned potential's quench.", "known_error": "It was about 4% under the measured density in 32 chalcogenide glasses and films.", "g_per_cm3": 4.89}, "thermal_conductivity": {"method": "Calculated by the harmonic theory of Allen and Feldman, in r²SCAN+rVV10 without spin, by our plane-wave PAW DFT code. That relaxed the cell's atoms again at its volume, to 0.003 eV/Å, and found its force constants by perturbation theory, at 420 eV and Γ. They were interpolated to 4×4×4 wavevectors. The long-ranged forces of the Born charges are left out in this cell, where the filled and empty levels at that k-point, which may be a defect's, lie within 0.5 eV, and the levels there are smeared by 0.05 eV. A mode's diffusivity sums its couplings to the others by the heat flux, and we gave that sum's delta function a Gaussian's standard deviation of 0.48 meV, which is four spacings of the lower half of the modes. The modes have Bose–Einstein statistics, and the structure is frozen at every temperature. Anharmonicity, the long free paths of sound waves, any electrons' heat and a film's interfaces are left out.", "known_error": "It usually reads low, and it failed its check on changes. For about 35 chalcogenide glasses and films at room temperature, it gave a median of about 0.75 of the measured value, and 0.6 to 1.15 for eight in ten. Most bulk selenides read about 0.7, as did Ge₂Sb₂Te₅, the best-measured film, while one laboratory's films and two Te-rich glasses mostly read high. It followed the changes among bulk Ge–Ga–Se glasses, but among like tellurides it did worse than assuming none. Other temperatures are unchecked, and many such glasses soften or crystallise below 600 K.", "at_300_k_w_per_m_k": 0.235, "along_x_y_and_z_at_300_k_w_per_m_k": [0.224, 0.252, 0.228], "by_temperature_w_per_m_k": {"100 K": 0.203, "150 K": 0.221, "200 K": 0.229, "250 K": 0.233, "300 K": 0.235, "400 K": 0.237, "500 K": 0.238, "600 K": 0.239}}, "run_times": ["r²SCAN+rVV10 relaxation, perturbation theory and Allen–Feldman sums in our DFT code (100 atoms): 3,487 s on 16 vCPUs (AMD EPYC)."]}